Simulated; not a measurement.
{"formula": "GdPd3", "space_group": "Pm-3m", "property": "relaxed structure and ground state", "method": {"name": "B3LYP", "program": "dft", "in_general": "The crystal is relaxed with density functional theory in a plane-wave PAW code, using B3LYP, a hybrid functional that was fitted to molecules, with a fifth of exact exchange, with spin. DFT starts from a learned potential's guess (PET-MAD or PET-OMat) where that lies near the starting structure, and from the starting structure too where the guess goes far. A few collinear magnetic orders are tried wherever a moment survives, and the relaxation keeps the starting symmetry unless such an order lowers it. All this is at 0 K, for perfectly ordered crystals, without zero-point energy, spin–orbit coupling, a Hubbard U or long-range dispersion forces. Here r²SCAN relaxes each crystal first and searches its magnetic orders. B3LYP then relaxes it again on a coarser k-mesh, and its energy is corrected to the usual mesh by the change that r²SCAN shows between the two. In HSE06, where we tested it, that leaves an error of about 2 meV per atom in an insulator, and up to 20 in a metal. Where both functionals give a crystal no moments and a gap of over 0.15 eV, and r²SCAN shows that the coarser mesh displaces its structure, that is corrected in the same way."}, "notes": ["B3LYP began from r²SCAN's result, and ran on a coarser k-mesh. Its energy is corrected to the usual mesh by the change that r²SCAN shows between the two, which in a metal leaves it uncertain by 5 to 20 meV per atom."], "values": {"volume_Å3_per_atom": 18.45, "density_g_per_cm3": 10.72, "formation_energy_eV_per_atom": -1.043, "band_gap_eV": 0.0, "magnetic_order": "ferromagnetic", "net_spin_moment_μB_per_formula_unit": 7.08, "largest_atomic_spin_moment_μB": 7.02}, "structure": {"cell": {"a": 4.195}, "sites": [["Gd", "1a", 0, 0, 0], ["Pd", "3c", 0, 0.5, 0.5]], "relaxed_in": "B3LYP", "starting_structure": "a measured one from the Crystallography Open Database", "before_relaxation": {"space_group": "Pm-3m", "cell": {"a": 4.08}, "sites": [["Gd", "1a", 0, 0, 0], ["Pd", "3c", 0, 0.5, 0.5]]}}, "measured": ["Measured at an unlisted temperature: a = 4.080 Å (Pramana, Journal of Physics 22, 329, 1984; COD 1522422). The relaxed volume is 8.7% larger."], "notes_on_the_results": {"notes": ["Relaxed GdPd₃: space group Pm-3m, 4 atoms in the primitive cell, 18.45 Å³ per atom, 10.72 g/cm³", "Neighbours: Gd has 12 Pd at 2.97 Å [cuboctahedron]. Pd has 4 Gd at 2.97 Å and 8 Pd at 2.97 Å [cuboctahedron].", "Formation energy: −1.043 eV per atom, from ferromagnetic hcp Gd (space group P6_3/mmc) and fcc Pd (space group Fm-3m, ferromagnetic in the lowest state that our search found in B3LYP, unlike the real metal).", "Magnetism: undecided, since B3LYP can't rank its best parallel and opposed orders. The results here are for the one that is ferromagnetic, with a net moment of 7.08 μB per formula unit (μ₀M = 1.117 T). The moments within atomic spheres, whose radii are about 0.4 of each atom's shortest bond and so grow with it, are Gd 7.02 μB. r²SCAN searched the magnetic orders from four collinear starts, and its best with opposed spins was then relaxed in B3LYP too. In B3LYP that lies 2.3 meV per Gd above parallel spins, give or take 80 on these k-meshes, which is too little to rank them. In r²SCAN itself, the best order with opposed spins lies 0.5 meV per Gd below parallel spins.", "r²SCAN had relaxed the crystal to 17.42 Å³ per atom.", "Band gap (B3LYP): none, so it is a metal."]}, "run_times": {"this_calculation": ["r²SCAN single point, 10 runs (spin-polarised): from 4 s (4 atoms, 500 k-points, light settings) to 16 s (8 atoms, 588 k-points) on 4 vCPUs (AMD EPYC), summing to 88 s.", "r²SCAN single point (8 atoms, 1,728 k-points, spin-polarised): 31 s on 16 vCPUs (Intel Xeon).", "r²SCAN relaxation (4 atoms, 9×9×9 k-mesh, spin-polarised, 5 steps): 9 s on 4 vCPUs (AMD EPYC).", "r²SCAN relaxation (4 atoms, 3,456 k-points, spin-polarised, 5 steps): 8 s on 16 vCPUs (AMD EPYC).", "B3LYP single point, 2 runs (8 atoms, 250 k-points, spin-polarised): 2.0 to 11 min each on 32 vCPUs.", "B3LYP single point, 2 runs (4 atoms, 500 k-points, spin-polarised): 55 to 83 s each on 16 vCPUs.", "PBEsol+U single point, 4 runs (spin-polarised): from 3 s to 8 s (both of those: 8 atoms, 16 k-points) on 4 vCPUs (AMD EPYC), summing to 20 s.", "PBEsol+U search for the lowest filling of the orbitals, 2 runs (spin-polarised, light settings): 3 s (4 atoms, 32 k-points) and 6 s (8 atoms, 16 k-points) on 4 vCPUs (AMD EPYC).", "B3LYP relaxation (4 atoms, 500 k-points, spin-polarised, 6 steps): 4.1 min on 16 vCPUs (Intel Xeon).", "B3LYP relaxation (8 atoms, 250 k-points, spin-polarised, 6 steps): 36 min on 32 vCPUs (Intel Xeon).", "Together these used 28 vCPU-hours."]}}